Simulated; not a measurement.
{"formula": "HfTi4Se10", "space_group": "P-3m1", "property": "relaxed structure and formation energy", "method": {"name": "r²SCAN+rVV10", "program": "dft", "known_error": "On layered crystals in our tests, it missed measured formation enthalpies by 0.08 eV per atom and volumes by 1.9% on average. Its competing phases and elements may have used any of our builds. Put on one zero, their energies agreed within 0.13 meV per atom in nine of ten, but about one magnetic run in fifty ended in another state."}, "notes": ["A learned potential took the relaxation's first steps, and DFT finished it. No distortion of lower symmetry was looked for, except any that an order of spins or orbitals brings, so the crystal may be unstable against one.", "The values with spin–orbit coupling rest on a further run, with no atom moved. All the others leave it out.", "The hull is built from a list of measured and predicted phases of these elements, in the same method. Most of those were relaxed by a learned potential and then loosely by DFT, which in a few left the potential's cell as it was.", "In our tests the cohesive energies of 22 transition metals missed by 0.4 eV per atom on average, and a compound carries its elements' errors in proportion.", "A label such as Ti1 counts that element's sites, in the structure's order.", "The formation energy is relative to hcp Hf, ω-Ti (lower in r²SCAN+rVV10 than its usual form) and trigonal Se.", "Our list of phases has no other structure of this formula, so none was compared.", "The relaxed crystal is itself among the listed phases, one from the Materials Project."], "caution": "Some of these results are doubtful; see the notes after them.", "values": {"formation_energy_eV_per_atom": -1.341, "energy_above_hull_meV_per_atom": 12, "cohesive_energy_eV_per_atom": 4.9, "band_gap_eV": 0.0, "states_at_fermi_level_per_eV_per_atom": 0.12, "unenhanced_sommerfeld_coefficient_mJ_per_K2_per_mol_of_atoms": 0.28, "density_g_per_cm3": 5.66, "volume_Å3_per_atom": 22.7, "magnetic_order": "none", "formation_energy_with_spin_orbit_eV_per_atom": -1.341, "band_gap_with_spin_orbit_eV": 0.0, "states_at_fermi_level_with_spin_orbit_per_eV_per_atom": 0.14, "dimensions_of_bonding": 2, "is_polar": false, "nearest_neighbours_Å": {"Ti–Se": 2.56, "Hf–Se": 2.64}, "neighbours": {"Hf": "6 Se at 2.64 Å [HfSe₆ octahedron, angles 86 to 94°]", "Ti1 and Ti2": "6 Se at 2.56 Å [TiSe₆ octahedron]", "Se1": "3 Hf at 2.64 Å", "Se2, Se3, Se4 and Se5": "3 Ti at 2.56 Å"}, "shortest_distances_of_other_pairs_Å": {"Hf–Hf": 3.59, "Ti–Ti": 3.59}, "lowest_mixture_of_other_formulas": [{"formula": "TiSe2", "space_group": "P-3m1", "share_of_atoms": 0.8, "formation_energy_eV_per_atom": -1.304, "structure_is_from": "the Materials Project"}, {"formula": "HfSe2", "space_group": "P-3m1", "share_of_atoms": 0.2, "formation_energy_eV_per_atom": -1.545, "structure_is_from": "the Materials Project"}], "energy_above_that_mixture_meV_per_atom": 12}, "structure": {"cell": {"a": 3.592, "c": 30.473}, "sites": [["Hf", "1a", 0, 0, 0], ["Ti", "2c", 0, 0, 0.203], ["Ti", "2c", 0, 0, 0.401], ["Se", "2d", "1/3", "2/3", 0.0534], ["Se", "2d", "1/3", "2/3", 0.2522], ["Se", "2d", "1/3", "2/3", 0.4503], ["Se", "2d", "1/3", "2/3", 0.6483], ["Se", "2d", "1/3", "2/3", 0.8464]], "relaxed_in": "r²SCAN+rVV10", "before_relaxation": {"source": "a calculated one from the Materials Project", "space_group": "P-3m1", "cell": {"a": 3.603, "c": 31.514}, "sites": [["Hf", "1a", 0, 0, 0], ["Ti", "2c", 0, 0, 0.2013], ["Ti", "2c", 0, 0, 0.4003], ["Se", "2d", "1/3", "2/3", 0.0514], ["Se", "2d", "1/3", "2/3", 0.249], ["Se", "2d", "1/3", "2/3", 0.448], ["Se", "2d", "1/3", "2/3", 0.6474], ["Se", "2d", "1/3", "2/3", 0.8464]]}}, "notes_on_the_results": {"notes": ["The states at the Fermi level are averaged over about 0.1 eV. Its bands overlap so little that this average may be what gives it most of them, so they and the Sommerfeld coefficient are only rough.", "Through its 6 Se, Hf shares edges with 6 Hf. Through its 6 Se, each Ti shares edges with 6 Ti.", "The strongest bonds, judged by their lengths, form layers, and the shortest contact between those is Se–Se at 3.67 Å.", "No lower state came from starting with parallel spins.", "It has no gap, as the valence and conduction bands overlap, by at least 0.18 eV.", "With spin–orbit coupling it has no gap, as the valence and conduction bands overlap by at least 0.34 eV. Without it there is none, as they overlap by at least 0.18 eV. The two overlaps come from different k-points, so a change in them needn't all be the coupling's.", "Its bands, in r²SCAN+rVV10, touch or overlap only slightly, and that functional can close a real gap."]}, "run_times": {"relaxation_and_ground_state": ["The learned potential PET-MAD, first guess at the structure, which DFT may not use (15 atoms): 12 s on 4 vCPUs (Intel Xeon).", "r²SCAN+rVV10 single point, 2 runs (15 atoms): 17 s (144 k-points, light settings) and 25 s (49 k-points, spin-polarised) on 4 vCPUs (AMD EPYC).", "r²SCAN+rVV10 single point, 2 runs (15 atoms, 144 k-points, spin-polarised, light settings): 9 to 10 s each on 16 vCPUs (AMD EPYC).", "r²SCAN+rVV10 relaxation, 2 runs (15 atoms): 15 s (392 k-points, 3 steps) and 23 s (144 k-points, 7 steps) on 16 vCPUs (AMD EPYC).", "r²SCAN+rVV10 single point with band energies, 3 runs (15 atoms, 144 k-points): from 10 s (bands at 12 k-points) to 27 s (bands at 312 k-points) on 16 vCPUs (AMD EPYC), summing to 52 s.", "r²SCAN+rVV10 single point with density of states (15 atoms, 64 k-points, 512-point k-mesh for the density of states): 9 s on 16 vCPUs (AMD EPYC).", "r²SCAN+rVV10+SOC single point with density of states (15 atoms, 64 k-points, 512-point k-mesh for the density of states): 35 s on 16 vCPUs (AMD EPYC).", "r²SCAN+rVV10+SOC single point with band energies (15 atoms, 64 k-points, bands at 10 k-points): 15 s on 16 vCPUs (AMD EPYC).", "Together these used 48 vCPU-minutes."]}}